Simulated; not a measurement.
{"material": "amorphous SiO₂/largely crystalline HfO₂ with an oxide layer of 75% Be and 25% In", "family": "dipole layers between amorphous silica and largely crystalline hafnia", "design": {"dopant": "In", "codopant": "Be", "share": 75}, "added_cations_1e14_per_cm2": {"Be": 5.44, "In": 1.81}, "method": "Learned potentials made this structure. NEP89 quenched the two films, and PET-MAD relaxed them, and then, with every mass set to 25 u, melted the middle of the stack at 5000 K, held it at 3200 K for 4.5 ps, cooled it to 1400 K in 9 ps and then to 100 K, and relaxed it. r²SCAN at 500 eV (PAW, Γ point, dipole correction) then relaxed it for up to 12 steps, towards 0.12 eV/Å. Atoms tagged 0 stayed where the potentials put them, and those tagged 2 moved as one body. The undoped stacks' and crystalline oxides' values were calculated beforehand in the DFT code, with the same PAW files. A threshold shift is the vacuum step of a blank, which is the same stack with a layer of HfO₂, less this stack's.", "check_against_measurements": "This method missed its check: for six elements, differences between mean shifts were 0.32 V off, where 0.25 was allowed and predicting no change gives 0.44. That supports a large change's direction, and not its size. The other quantities are unchecked. No measured shift was compared for Be. No measured shift was compared for In.", "limits": "There is no silicon channel, gate metal or fixed charge, and the layer was put at the interface by hand. The potentials have no explicit long-range electrostatics. PET-MAD's energies favour large dipoles more than r²SCAN's do, so it probably exaggerates differences between layers. The slab's free faces can set its gap. The melt's height is fixed by an assumed volume for each oxide, which the added thickness mostly repeats.", "note": "This is one small glass. Its step scatters from glass to glass by 0.6 to 1.2 V, depending on the layer, so only the mean of many is a prediction. A state's shares are as the DFT code divides it among the atoms, and another division would give other shares.", "zero_of_the_shifts": "The blank only adds HfO₂ to HfO₂, which should shift nothing, yet its vacuum step lies 0.26 ± 0.05 V from that of the stack with no layer, for an unknown cause. So the zero of these shifts is unsure by about that much, and those from the blank were mostly more negative than the measured ones.", "threshold_shift_of_all_cells_V": {"mean": 0.143, "standard_error": 0.076, "cells": 128, "mean_from_the_stack_with_no_layer": 0.407}, "r2SCAN": {"vacuum_step_hafnia_less_silica_eV": -2.001, "slab_gap_eV": 3.644, "highest_filled_state_shares": {"Si": 0.04, "O": 0.94, "Hf": 0.0, "Be": 0.02, "In": 0.0}, "lowest_empty_state_shares": {"Si": 0.0, "O": 0.44, "Hf": 0.41, "Be": 0.01, "In": 0.13}, "threshold_shift_V": 0.223, "largest_force_left_eV_per_angstrom": 0.102, "dopants": {"Be": {"effective_coordination_number": 3.21, "oxygen_bond_angstrom": 1.577, "share_of_its_oxygens_on_Si": 0.41, "share_of_its_oxygens_on_Hf": 0.65}, "In": {"effective_coordination_number": 4.89, "oxygen_bond_angstrom": 2.108, "share_of_its_oxygens_on_Si": 0.2, "share_of_its_oxygens_on_Hf": 0.7}}, "Si_O_Si_bridges": 43, "oxygens_on_one_Si": 10, "O_O_bonds": 0}, "structure_from_the_learned_potentials": {"cell_angstrom": [10.5, 10.5, 28.0], "elements": "Si O O Si O O O O O O O O O O Si O O O O Si O Si O Si O O O Si O O Si O Si Si O O O O O Si O O Si Si Si Si Si O O O O O O Si Si O O O Si Si Si Si O O O O O O Si Si O O O O O Hf O O Hf Hf O O O Hf Hf O Hf O Hf O O Hf O O O O O O O O O O Hf Hf O Hf O Hf Hf Hf O O Hf O O O O O O O O Hf O O O O O O Hf O O Hf O Hf Hf O Hf O Hf Hf Hf O O O O O O Be O Be O O Be O In In Be Be O O Be", "tags": "01100000110010110111111101010010011001101110101111100110110000110000011012222112121222122211122222122121112111112111221112112121122211112221212211111111111111111", "positions_angstrom": [[5.218, 5.362, 8.031], [1.839, 7.262, 15.242], [9.087, 3.401, 9.341], [4.324, 3.213, 6.143], [1.137, 1.319, 5.958], [6.629, 0.207, 6.161], [0.399, 10.289, 8.113], [4.559, 6.758, 7.472], [3.201, 4.348, 9.838], [5.975, 1.705, 12.507], [2.836, 3.386, 5.501], [2.194, 7.564, 6.688], [0.824, 8.762, 10.242], [7.838, 1.337, 8.278], [1.801, 3.655, 9.319], [9.565, 7.597, 11.901], [4.456, 1.588, 6.271], [8.866, 8.676, 9.67], [7.039, 7.065, 11.279], [8.801, 4.234, 13.41], [5.672, 5.57, 9.549], [4.678, 9.587, 9.453], [4.755, 10.341, 10.913], [6.296, 3.118, 11.762], [0.028, 6.51, 5.54], [9.361, 5.611, 14.061], [10.154, 7.907, 7.693], [0.298, 8.659, 11.81], [5.563, 3.87, 5.266], [4.366, 4.037, 7.565], [1.154, 3.349, 12.116], [4.326, 9.26, 6.32], [7.028, 4.199, 5.968], [9.651, 4.872, 9.116], [1.43, 8.267, 12.831], [3.38, 8.829, 8.684], [7.637, 2.713, 6.176], [5.535, 8.233, 9.717], [7.484, 4.044, 12.449], [1.472, 2.885, 6.237], [4.266, 6.386, 11.419], [7.268, 9.967, 11.983], [5.29, 9.286, 15.01], [0.607, 7.782, 6.37], [3.663, 4.836, 11.341], [0.201, 0.11, 6.491], [8.531, 7.385, 10.677], [4.885, 3.92, 11.872], [1.577, 2.307, 13.311], [10.101, 3.698, 12.526], [4.64, 7.791, 14.959], [1.792, 2.91, 7.829], [9.182, 0.542, 6.18], [5.604, 6.853, 10.548], [8.114, 2.147, 9.661], [9.522, 5.233, 7.59], [6.709, 2.79, 10.231], [1.339, 2.724, 10.615], [10.381, 8.952, 8.926], [7.81, 1.194, 6.676], [5.103, 0.162, 6.713], [3.623, 8.076, 7.259], [0.754, 4.886, 9.376], [8.81, 1.247, 10.752], [5.194, 0.178, 8.32], [0.514, 9.245, 5.656], [6.644, 5.122, 7.263], [0.252, 3.848, 5.764], [9.777, 5.136, 6.002], [5.819, 0.093, 12.196], [2.285, 4.577, 12.248], [8.309, 4.967, 5.281], [0.084, 4.456, 19.125], [5.46, 8.434, 20.909], [5.461, 5.715, 20.724], [1.963, 6.969, 22.306], [1.962, 5.716, 20.724], [4.122, 4.536, 19.019], [7.601, 8.401, 17.321], [5.458, 1.714, 22.298], [2.032, 10.04, 14.646], [3.708, 0.421, 22.662], [3.581, 9.368, 19.142], [7.209, 9.552, 21.195], [0.21, 4.307, 21.212], [1.957, 3.189, 20.916], [1.92, 8.403, 18.219], [7.207, 2.861, 22.732], [8.957, 1.714, 22.3], [8.96, 3.192, 20.919], [3.43, 1.767, 15.453], [5.442, 6.246, 18.538], [7.283, 9.658, 19.051], [7.209, 8.116, 22.728], [1.953, 0.465, 20.711], [8.964, 5.72, 20.731], [8.957, 0.467, 20.711], [1.962, 8.436, 20.908], [3.665, 4.318, 15.266], [0.208, 2.86, 22.734], [5.458, 0.463, 20.71], [6.832, 4.285, 18.702], [3.71, 4.304, 21.205], [1.8, 0.96, 18.615], [9.136, 5.07, 16.918], [5.22, 10.217, 18.336], [3.712, 8.117, 22.727], [10.456, 3.398, 17.473], [7.298, 4.215, 16.622], [10.376, 6.366, 15.625], [3.436, 6.863, 17.694], [1.045, 4.734, 16.08], [5.461, 6.968, 22.307], [6.563, 1.416, 18.531], [5.623, 2.978, 16.566], [2.089, 10.133, 17.133], [7.207, 0.419, 22.667], [3.713, 5.672, 22.679], [8.828, 0.76, 14.608], [3.89, 1.38, 18.588], [1.848, 2.62, 17.368], [3.711, 9.552, 21.191], [5.774, 5.669, 16.635], [8.669, 10.175, 16.994], [7.211, 5.673, 22.685], [8.53, 2.483, 17.082], [8.961, 8.438, 20.917], [4.546, 10.133, 16.229], [8.513, 0.88, 18.556], [5.46, 3.188, 20.913], [0.218, 5.673, 22.688], [1.957, 1.714, 22.299], [7.512, 6.857, 18.621], [5.178, 2.922, 18.562], [3.621, 6.33, 15.805], [10.394, 1.711, 18.706], [0.212, 9.554, 21.193], [0.205, 0.419, 22.668], [8.963, 6.971, 22.313], [1.948, 3.084, 15.274], [7.21, 4.306, 21.21], [0.083, 2.278, 15.497], [3.708, 2.862, 22.728], [0.215, 8.117, 22.727], [5.128, 9.974, 13.558], [5.61, 8.248, 17.783], [8.907, 7.584, 16.104], [8.626, 0.072, 11.648], [0.564, 9.627, 19.103], [8.988, 2.143, 15.396], [6.87, 9.327, 15.49], [8.918, 5.99, 9.974], [3.015, 0.187, 15.797], [0.47, 7.132, 17.725], [9.469, 6.195, 18.764], [0.356, 0.585, 13.963], [8.152, 10.263, 15.491], [4.427, 2.942, 15.625], [8.233, 3.448, 14.784], [10.097, 10.096, 12.272], [1.905, 8.538, 14.226]]}, "structure_after_r2SCAN": {"cell_angstrom": [10.5, 10.5, 28.0], "elements": "Si O O Si O O O O O O O O O O Si O O O O Si O Si O Si O O O Si O O Si O Si Si O O O O O Si O O Si Si Si Si Si O O O O O O Si Si O O O Si Si Si Si O O O O O O Si Si O O O O O Hf O O Hf Hf O O O Hf Hf O Hf O Hf O O Hf O O O O O O O O O O Hf Hf O Hf O Hf Hf Hf O O Hf O O O O O O O O Hf O O O O O O Hf O O Hf O Hf Hf O Hf O Hf Hf Hf O O O O O O Be O Be O O Be O In In Be Be O O Be", "tags": "01100000110010110111111101010010011001101110101111100110110000110000011012222112121222122211122222122121112111112111221112112121122211112221212211111111111111111", "positions_angstrom": [[5.218, 5.362, 8.031], [2.163, 7.34, 15.265], [9.065, 3.425, 9.342], [4.324, 3.213, 6.143], [1.137, 1.319, 5.958], [6.629, 0.207, 6.161], [0.399, 10.289, 8.113], [4.559, 6.758, 7.472], [3.204, 4.441, 9.773], [6.008, 1.701, 12.486], [2.836, 3.386, 5.501], [2.194, 7.564, 6.688], [0.846, 8.599, 10.198], [7.838, 1.337, 8.278], [1.828, 3.693, 9.266], [9.507, 7.55, 11.884], [4.456, 1.588, 6.271], [8.87, 8.722, 9.679], [7.016, 7.077, 11.282], [8.923, 4.11, 13.177], [5.673, 5.58, 9.548], [4.672, 9.593, 9.432], [4.753, 10.389, 10.857], [6.316, 3.093, 11.687], [0.028, 6.51, 5.54], [9.543, 5.463, 13.795], [10.154, 7.907, 7.693], [0.301, 8.51, 11.761], [5.563, 3.87, 5.266], [4.366, 4.037, 7.565], [1.259, 3.241, 11.97], [4.326, 9.26, 6.32], [7.028, 4.199, 5.968], [9.638, 4.887, 9.115], [1.326, 7.991, 12.865], [3.38, 8.829, 8.684], [7.637, 2.713, 6.176], [5.528, 8.243, 9.716], [7.544, 4.019, 12.294], [1.472, 2.885, 6.237], [4.264, 6.388, 11.421], [7.319, 9.988, 11.812], [5.512, 9.086, 14.745], [0.607, 7.782, 6.37], [3.689, 4.835, 11.284], [0.201, 0.11, 6.491], [8.49, 7.402, 10.648], [4.914, 3.909, 11.789], [1.77, 2.157, 13.067], [10.191, 3.5, 12.325], [4.939, 7.568, 14.641], [1.792, 2.91, 7.829], [9.182, 0.542, 6.18], [5.593, 6.864, 10.542], [8.14, 2.14, 9.641], [9.522, 5.233, 7.59], [6.693, 2.712, 10.169], [1.469, 2.653, 10.478], [10.381, 8.952, 8.926], [7.81, 1.194, 6.676], [5.103, 0.162, 6.713], [3.623, 8.076, 7.259], [0.736, 4.882, 9.411], [8.895, 1.273, 10.721], [5.194, 0.178, 8.32], [0.514, 9.245, 5.656], [6.644, 5.122, 7.263], [0.252, 3.848, 5.764], [9.777, 5.136, 6.002], [5.878, 0.102, 12.072], [2.322, 4.518, 12.191], [8.309, 4.967, 5.281], [0.328, 4.221, 18.779], [5.69, 8.128, 20.53], [5.691, 5.409, 20.346], [2.193, 6.663, 21.928], [2.192, 5.41, 20.346], [4.344, 4.264, 18.655], [7.839, 8.194, 16.976], [5.688, 1.408, 21.919], [2.291, 9.96, 14.259], [3.938, 0.115, 22.284], [3.758, 9.122, 18.734], [7.439, 9.246, 20.816], [0.44, 4.001, 20.834], [2.187, 2.883, 20.537], [2.186, 8.168, 17.57], [7.436, 2.555, 22.354], [9.187, 1.408, 21.922], [9.189, 2.886, 20.541], [3.73, 1.6, 15.1], [5.668, 6.025, 18.238], [7.532, 9.413, 18.698], [7.439, 7.81, 22.35], [2.183, 0.16, 20.333], [9.194, 5.414, 20.352], [9.186, 0.161, 20.333], [2.192, 8.13, 20.53], [3.967, 4.132, 14.899], [0.437, 2.555, 22.355], [5.688, 0.157, 20.332], [7.063, 4.041, 18.382], [3.939, 3.998, 20.826], [2.029, 0.686, 18.269], [9.419, 4.872, 16.56], [5.436, 9.972, 18.023], [3.941, 7.812, 22.349], [10.716, 3.174, 17.133], [7.552, 4.043, 16.334], [10.63, 6.218, 15.302], [3.722, 6.61, 17.407], [1.36, 4.611, 15.718], [5.69, 6.662, 21.929], [6.784, 1.171, 18.175], [5.906, 2.788, 16.185], [2.305, 10.022, 16.692], [7.436, 0.113, 22.289], [3.943, 5.366, 22.301], [8.995, 0.639, 14.335], [4.111, 1.146, 18.256], [2.094, 2.406, 17.013], [3.94, 9.246, 20.812], [5.961, 5.463, 16.313], [8.932, 9.968, 16.656], [7.441, 5.367, 22.306], [8.756, 2.299, 16.787], [9.191, 8.133, 20.538], [4.753, 9.907, 15.962], [8.752, 0.66, 18.206], [5.69, 2.882, 20.534], [0.448, 5.367, 22.309], [2.186, 1.408, 21.921], [7.748, 6.596, 18.228], [5.395, 2.67, 18.151], [3.968, 6.101, 15.521], [10.635, 1.477, 18.356], [0.441, 9.248, 20.814], [0.435, 0.113, 22.289], [9.193, 6.665, 21.934], [2.242, 2.931, 14.983], [7.439, 4.0, 20.831], [0.287, 2.166, 15.182], [3.937, 2.556, 22.35], [0.444, 7.811, 22.348], [5.228, 9.859, 13.373], [5.852, 8.019, 17.438], [9.154, 7.41, 15.757], [8.714, 0.033, 11.528], [0.871, 9.339, 18.676], [9.182, 1.998, 15.114], [7.094, 9.153, 15.182], [8.877, 6.02, 9.925], [3.276, 0.062, 15.424], [0.679, 6.89, 17.387], [9.715, 5.966, 18.43], [0.551, 0.484, 13.736], [8.364, 10.093, 15.182], [4.744, 2.748, 15.196], [8.402, 3.284, 14.522], [10.199, 10.006, 12.111], [2.079, 8.453, 14.085]]}, "run_times": ["melt and quench of 2 cells with the learned potential PET-MAD, 64 runs (161 atoms): 4,097 to 6,039 s each on 4 vCPUs (AMD EPYC).", "r²SCAN relaxation, 128 runs (161 atoms): 120 to 942 s each on 16 vCPUs (AMD EPYC, Intel Xeon).", "HSE06 single point, 4 runs (161 atoms): 430 to 622 s each on 16 vCPUs (AMD EPYC)."]}